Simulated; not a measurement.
{"formula": "Sc2WRuC3", "space_group": "Cm", "property": "relaxed structure and formation energy", "method": {"name": "r²SCAN", "program": "dft", "known_error": "On alloys and other crystals with few anions or none in our tests, it missed measured formation enthalpies by 0.05 eV per atom and volumes by 1.5% on average. Its competing phases and elements may have used any of our builds. Put on one zero, their energies agreed within 0.13 meV per atom in nine of ten, but about one magnetic run in fifty ended in another state."}, "notes": ["A learned potential took the relaxation's first steps, and DFT finished it. No distortion of lower symmetry was looked for, except any that an order of spins or orbitals brings, so the crystal may be unstable against one.", "The values with spin–orbit coupling rest on a further run, with no atom moved. All the others leave it out.", "The hull is built from a list of measured and predicted phases of these elements, in the same method. Most of those were relaxed by a learned potential and then loosely by DFT, which in a few left the potential's cell as it was.", "In our tests the cohesive energies of 22 transition metals missed by 0.4 eV per atom on average, and a compound carries its elements' errors in proportion.", "The states at the Fermi level are averaged over about 0.1 eV.", "A label such as Sc1 counts that element's sites, in the structure's order.", "Our list of phases has no other structure of this formula, so none was compared."], "values": {"formation_energy_eV_per_atom": -0.473, "energy_above_hull_meV_per_atom": 18, "cohesive_energy_eV_per_atom": 6.92, "band_gap_eV": 0.0, "states_at_fermi_level_per_eV_per_atom": 0.35, "unenhanced_sommerfeld_coefficient_mJ_per_K2_per_mol_of_atoms": 0.83, "density_g_per_cm3": 7.57, "volume_Å3_per_atom": 12.88, "magnetic_order": "none", "formation_energy_with_spin_orbit_eV_per_atom": -0.466, "band_gap_with_spin_orbit_eV": 0.0, "states_at_fermi_level_with_spin_orbit_per_eV_per_atom": 0.34, "dimensions_of_bonding": 3, "is_polar": true, "nearest_neighbours_Å": {"Ru–C": 1.99, "W–C": 1.99, "Sc–C": 2.27}, "neighbours": {"Sc1": "5 C (2 at 2.31, 1 at 2.33 and 2 at 2.41 Å), 3 Ru (1 at 2.93 and 2 at 3.20 Å), 4 W (2 at 3.04 and 2 at 3.35 Å) and 5 Sc (2 at 3.21, 2 at 3.32 and 1 at 3.46 Å)", "Sc2": "5 C (1 at 2.27, 2 at 2.31 and 2 at 2.37 Å), 2 Ru at 2.94 Å, 3 W (1 at 3.02 and 2 at 3.18 Å) and 5 Sc (2 at 3.21, 2 at 3.32 and 1 at 3.46 Å)", "W": "4 C (1 at 1.99, 2 at 2.06 and 1 at 2.11 Å), 2 Ru at 2.79 Å, 7 Sc at 3.02 to 3.35 Å and 2 W at 3.21 Å", "Ru": "4 C (1 at 1.99, 2 at 2.05 and 1 at 2.13 Å), 2 W at 2.79 Å, 5 Sc (1 at 2.93, 2 at 2.94 and 2 at 3.20 Å) and 2 Ru at 3.21 Å", "C1": "2 Ru at 2.05 Å, 1 W at 2.11 Å and 3 Sc (1 at 2.27 and 2 at 2.31 Å)", "C2": "1 W at 1.99 Å, 1 Ru at 1.99 Å (W–C–Ru 179°) and 4 Sc (2 at 2.31 and 2 at 2.41 Å)", "C3": "2 W at 2.06 Å, 1 Ru at 2.13 Å and 3 Sc (1 at 2.33 and 2 at 2.37 Å)"}, "lowest_mixture_of_other_formulas": [{"formula": "ScWC2", "space_group": "R-3m", "share_of_atoms": 0.5, "formation_energy_eV_per_atom": -0.476, "structure_is_from": "our own calculations"}, {"formula": "Sc3RuC4", "space_group": "C2/m", "share_of_atoms": 0.357, "formation_energy_eV_per_atom": -0.589, "structure_is_from": "the Materials Project"}, {"formula": "WRu7", "space_group": "P-3m1", "share_of_atoms": 0.071, "formation_energy_eV_per_atom": -0.039, "structure_is_from": "our own calculations"}, {"formula": "Sc3WRu4", "space_group": "R-3m", "share_of_atoms": 0.071, "formation_energy_eV_per_atom": -0.544, "structure_is_by_analogy": true}], "energy_above_that_mixture_meV_per_atom": 18}, "structure": {"cell": {"a": 10.935, "b": 3.215, "c": 5.457, "beta": 109.97}, "sites": [["Sc", "2a", 0, 0, 0], ["Sc", "2a", 0.2255, 0, 0.6838], ["W", "2a", 0.4585, 0, 0.5055], ["Ru", "2a", 0.7692, 0, 0.1564], ["C", "2a", 0.3711, 0, 0.0957], ["C", "2a", 0.6148, 0, 0.8291], ["C", "2a", 0.8562, 0, 0.5711]], "relaxed_in": "r²SCAN", "before_relaxation": {"source": "a calculated one from the Open Quantum Materials Database", "space_group": "Cm", "cell": {"a": 10.949, "b": 3.219, "c": 5.468, "beta": 109.55}, "sites": [["Sc", "2a", 0, 0, 0], ["Sc", "2a", 0.226, 0, 0.6864], ["W", "2a", 0.4594, 0, 0.5066], ["Ru", "2a", 0.7689, 0, 0.1596], ["C", "2a", 0.3717, 0, 0.0968], ["C", "2a", 0.6148, 0, 0.8321], ["C", "2a", 0.8559, 0, 0.5742]]}}, "notes_on_the_results": {"notes": ["Through its 5 C, Sc1 shares edges with 5 Sc, 2 W and 1 Ru, and corners with 2 Sc (Sc–C–Sc 177°), 2 W and 5 Ru. Through its 5 C, Sc2 shares edges with 5 Sc, 1 W and 2 Ru, and corners with 2 Sc (Sc–C–Sc 177°), 5 W and 2 Ru. Through its 4 C, W shares edges with 3 Sc and 2 Ru, and corners with 7 Sc, 2 W (W–C–W 103°) and 1 Ru. Through its 4 C, Ru shares edges with 3 Sc and 2 W, and corners with 7 Sc, 1 W and 2 Ru (Ru–C–Ru 104°).", "The formation energy is relative to hcp Sc (ferromagnetic in r²SCAN, unlike the real metal; the moments lower that metal by about 40 meV per Sc atom), bcc W, hcp Ru and graphite.", "No lower state came from starting with parallel or opposed spins."]}, "run_times": {"relaxation_and_ground_state": ["The learned potential PET-MAD, first guess at the structure, which DFT may not use (7 atoms): 17 s on 4 vCPUs (AMD EPYC).", "r²SCAN single point, 7 runs (7 atoms): from 12 s (432 k-points, light settings) to 25 s (432 k-points, spin-polarised, light settings) on 4 vCPUs (AMD EPYC), summing to 2.1 min.", "r²SCAN single point, 5 runs: from 11 s (7 atoms, 1,024 k-points) to 26 s (14 atoms, 216 k-points, spin-polarised, light settings) on 16 vCPUs (AMD EPYC), summing to 90 s.", "r²SCAN relaxation (7 atoms, 432 k-points, 6 steps): 12 s on 16 vCPUs (AMD EPYC).", "r²SCAN single point with band energies (7 atoms, 525 k-points, bands at 642 k-points): 12 s on 16 vCPUs (AMD EPYC).", "r²SCAN single point with density of states (7 atoms, 225 k-points, 1,800-point k-mesh for the density of states): 11 s on 16 vCPUs (AMD EPYC).", "r²SCAN+SOC single point with density of states (7 atoms, 225 k-points, 1,800-point k-mesh for the density of states): 29 s on 16 vCPUs (AMD EPYC).", "Together these used 51 vCPU-minutes."]}}